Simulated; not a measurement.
{"step": "SiCl2I2* → SiCl2I* + I*", "face": "tetragonal MoSi₂(110)", "about": "Part of a network of reactions for the thermal atomic layer deposition of MoSi2 on itself. The slab was cut from the crystal at rev-vdW-DF2's lattice (a = 3.215, c = 7.867 Å), and is 6.8 Å thick, with its lowest 50% of atoms held and Mo and Si outermost. In rev-vdW-DF2 its surface energy is 8% above that of the lowest face that was tried, (112), at chemical potentials midway between those of the film's equilibria with its two neighbouring solids. In rev-vdW-DF2's tests of this slab with Cl, CO and an adatom, a finer k-mesh than the energies' moved an energy of adsorption by up to 0.005 eV (0.2%), a wider cell (where the site was the same) by 0.007 eV (0.3%), and more held layers by 0.04 eV (2.1%), where the percentages are of those energies' mean size. The film is taken to be this form of the crystal, though it may grow in another, or be amorphous.", "method": "Plane-wave PAW DFT in our DFT code. rev-vdW-DF2 made the structures and vibrations, from starts that learned potentials proposed, and r²SCAN+rVV10, optB88-vdW and RPBE are single points on those structures. optB88-vdW is close kin to rev-vdW-DF2, so their agreement shows little, and RPBE has no dispersion, so it binds large fragments too weakly. A star marks what is adsorbed. Each fragment is alone in its cell on a clean face, where a film that grows is crowded and rough. Energies are electronic, with no zero-point energy unless they say so. The slab is Mo28Si56, with its lowest 42 atoms held, in a cell of 1.25 nm² by 25 Å, with a dipole correction. Its k-mesh is 2×2 shifted for structures and 3×3 for energies, which are extrapolated from a Gaussian smearing of 0.2 eV. Each energy had a search for lower electronic states. rev-vdW-DF2's also tested for a magnet, and the other methods have spin only where it found one. Wavenumbers are with the slab held still, so by the reduced mass the stretch of a bond to one of its atoms is too low, by up to about half where that atom is much the lighter. Reactants and products are each at their lowest found, and apart, from runs that aren't among those timed here. For a metal complex that any cycle doses, a whole silane, H2, O2, O3 and N2O, that is only among the forms in which it lands from the gas. Free molecules and solids were relaxed in rev-vdW-DF2 too, in cells and meshes of their own, and each method has one cutoff for them and the slab. Atoms count as bonded within 1.22 times the sum of their covalent radii plus 0.1 Å, and hollows of different stacking aren't told apart.", "search": "The learned potential PET-MAD began 18 scans and 40 guesses with the bonds half made, and refined the lowest, which it also tried at 24 other places. Another learned potential climbed from 32 copies of the lowest tops. DFT tried 3 of the lowest paths, and a lower one may exist. Moves between sites and conformers are taken to be faster than the step. One calculator jumped between all these structures, which is the likely cause of any warning on its trajectory's energy.", "known_errors": ["Against 15 barriers of small molecules on Ru, Rh, Ir and NiAl, derived from measurements (three are those of functionals that match molecular beams, one of them RPBE), the mean absolute error was 0.41 eV (46% of the mean size) in rev-vdW-DF2, 0.50 (55%) in r²SCAN+rVV10, 0.35 (39%) in optB88-vdW and 0.16 (18%) in RPBE. On average rev-vdW-DF2 put the 7 from the gas 0.56 eV (77%) too low, the 5 splittings on the surface 0.29 eV (31%) too low and the 3 recombinations 0.28 eV (22%) too high. In rev-vdW-DF2, 29 differences between them of over 0.2 eV (0.87 on average) were 58% off, and 86% had the right sign. So rev-vdW-DF2 missed our pass mark (0.2 eV and 25%, with differences under 50% off and 85% right in sign). RPBE met it. Trends between faces are barely tested. No measured case had a halogen, a precursor or a large ligand, or was on Mo or a silicide.", "A random 162 steps were searched again on PET-MAD alone, about three times as hard and from another seed. In rev-vdW-DF2 its top was over 0.1 eV lower (about 14% of a typical barrier) in 24, and that much higher in 11. Only 10 of the lower ones were converged saddles that lead to the products, and those were at most 0.5 eV lower.", "As a test of the program alone, VASP made r²SCAN+rVV10 single points on the same structures for 1099 steps of smaller fragments without spin. Its barriers differed from our DFT code's by a mean 0.004 eV (0.6% of their mean size), and by at most 0.03."], "outcome": "The top is a saddle that was converged on DFT's forces, with a negative curvature along its mode. DFT relaxations from its two sides gave the structures before and after it. Those could stop at 0.05 eV/Å, so either may be a shelf and no true minimum.", "top_above_the_reactants_eV": {"rev-vdW-DF2": 0.29, "r²SCAN+rVV10": 0.27, "optB88-vdW": 0.27, "RPBE": 0.25, "range": "0.04 eV, 15% of their mean size (0.02 eV without RPBE)"}, "top_above_the_free_molecule_eV": {"rev-vdW-DF2": -2.49, "r²SCAN+rVV10": -2.36, "optB88-vdW": -2.52, "RPBE": -0.9, "range": "1.62 eV, 78% of their mean size (0.16 eV without RPBE)", "signs": "agree"}, "reaction_energy_eV": {"rev-vdW-DF2": -0.6, "r²SCAN+rVV10": -0.62, "optB88-vdW": -0.57, "RPBE": -0.63, "range": "0.06 eV, 10% of their mean size (0.05 eV without RPBE)", "signs": "agree"}, "rates": {"about": "By transition-state theory, at kT/h over the highest in free energy of the top and the two sides, with no tunnelling, diffusion or count of equivalent paths. Where two fragments meet, a constant is per site, and is to be multiplied by both coverages. The adsorbate's atoms vibrate harmonically on a rigid slab, with imaginary modes and those under 50 cm⁻¹ raised to that, which understates the entropy of what is loosely bound.", "°C": [200, 300, 400], "forward": {"rev-vdW-DF2_zero_point_change_to_the_top_eV": 0.0, "rev-vdW-DF2_prefactor_over_the_top_at_300_°C_per_s": "2.6e+12", "log10_rate_constant_per_s": {"rev-vdW-DF2": [9.4, 9.9, 10.3], "r²SCAN+rVV10": [9.5, 10.0, 10.4], "optB88-vdW": [9.5, 10.0, 10.4], "RPBE": [9.7, 10.2, 10.5], "range": [0.3, 0.3, 0.2], "range_without_RPBE": [0.1, 0.1, 0.1]}}, "backward": {"rev-vdW-DF2_zero_point_change_to_the_top_eV": 0.0, "rev-vdW-DF2_prefactor_over_the_top_at_300_°C_per_s": "1.5e+12", "log10_rate_constant_per_s": {"rev-vdW-DF2": [2.7, 4.3, 5.5], "r²SCAN+rVV10": [2.6, 4.3, 5.5], "optB88-vdW": [3.1, 4.7, 5.8], "RPBE": [2.7, 4.4, 5.5], "range": [0.5, 0.4, 0.3], "range_without_RPBE": [0.5, 0.4, 0.3]}}, "from_the_gas": {"about": "Of an ideal gas that is trapped at every collision, and then either leaves or takes this step, on 15 sites a nm².", "collisions_per_site_and_s_at_10_Pa": [4300.0, 3900.0, 3600.0], "log10_chance_per_collision": {"rev-vdW-DF2": [0.0, 0.0, 0.0], "r²SCAN+rVV10": [0.0, 0.0, 0.0], "optB88-vdW": [0.0, 0.0, 0.0], "RPBE": [0.0, 0.0, 0.0], "range": [0.0, 0.0, 0.0], "range_without_RPBE": [0.0, 0.0, 0.0]}}}, "in_rev-vdW-DF2": {"apart": {"SiCl2I2*": "Si to 1 Si; Cl to 1 Mo; I to 1 Mo (×2)", "SiCl2I*": "Cl to 1 Mo; Si to 1 Mo and 1 Si; I to 1 Mo", "I*": "I to 1 Mo"}, "along_the_path": {"before": {"eV_against_the_top_on_the_structures_mesh": -0.29, "parting_Si2–I4_Å": 2.75, "bonded": "Si to 1 Si; Cl to 1 Mo; I to 1 Mo (×2)"}, "top": {"eV_against_the_top_on_the_structures_mesh": 0.0, "parting_Si2–I4_Å": 3.93, "bonded": "Si to 1 Si; Cl to 1 Mo; I to 1 Mo (×2)"}, "after": {"eV_against_the_top_on_the_structures_mesh": -0.02, "parting_Si2–I4_Å": 4.28, "bonded": "Si to 1 Si; Cl to 1 Mo; I to 1 Mo and 1 Si; I to 1 Mo"}}, "at_the_top": {"bonds_to_the_slab_Å": {"Si2–Si(s)": [2.43], "Cl3–Mo(s)": [2.64], "I4–Mo(s)": [2.87], "I5–Mo(s)": [2.89]}, "own_bonds_Å": {"Cl1–Si2": 2.08, "Si2–Cl3": 2.2, "Si2–I5": 2.62}, "bader_charge_e": -0.8, "bader_charges_e": {"Cl1": -0.71, "Si2": 1.35, "Cl3": -0.69, "I4": -0.41, "I5": -0.33}, "work_function_eV": {"clean": 4.45, "with_it": 4.81}, "d_band_centre_of_the_bonded_atoms_when_clean_eV": -0.11, "largest_move_of_a_slab_atom_Å": 0.26, "wavenumbers_cm-1": "25i 23 32 49 64 83 93 102 109 116 155 204 285 365 505", "structure_Å": "Cl1 0.00 0.00 4.52; Si2 -0.36 -0.77 2.62; Cl3 -2.55 -0.56 2.58; I4 2.58 1.83 2.65; I5 0.46 -3.26 2.81; Si(s) 0.13 -0.63 0.24; Mo(s) -2.54 -0.25 -0.04; Mo(s) 1.82 1.30 -0.07; Mo(s) 0.90 -3.21 -0.05"}}, "run_times": ["a search for a fragment's poses with the learned potential PET-MAD (89 atoms): 656 s on 16 vCPUs (AMD EPYC).", "a search for a step's saddles with the learned potential PET-MAD (89 atoms): 1,213 s on 16 vCPUs (AMD EPYC).", "rev-vdW-DF2 search for a saddle and its ends in our DFT code, with the learned potential PET-MAD choosing the steps, 2 runs (89 atoms): 585 to 2,606 s each on 16 vCPUs (AMD EPYC, Intel Xeon).", "rev-vdW-DF2 relaxation of a slab in our DFT code (84 atoms): 23 s on 16 vCPUs (AMD EPYC).", "rev-vdW-DF2 single point on a slab in our DFT code, with a search for lower electronic states, 3 runs (84 to 89 atoms): 23 to 313 s each on 16 vCPUs (AMD EPYC).", "r²SCAN+rVV10 single point on a slab in our DFT code, with a search for lower electronic states, 2 runs (84 to 89 atoms): 89 to 172 s each on 16 vCPUs (AMD EPYC).", "optB88-vdW single point on a slab in our DFT code, with a search for lower electronic states, 2 runs (84 to 89 atoms): 34 to 73 s each on 16 vCPUs (AMD EPYC, Intel Xeon).", "RPBE single point on a slab in our DFT code, with a search for lower electronic states, 2 runs (84 to 89 atoms): 37 to 118 s each on 16 vCPUs (AMD EPYC, Intel Xeon).", "searches for saddles and their ends with a learned potential, and not DFT (89 atoms): 13 s on one shared H100.", "rev-vdW-DF2 force constants of an adsorbate by finite differences in our DFT code (89 atoms): 705 s on 16 vCPUs (Intel Xeon)."]}